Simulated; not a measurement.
{"material": "amorphous SiO₂/largely crystalline HfO₂ with an oxide layer of 75% B and 25% Li", "family": "dipole layers between amorphous silica and largely crystalline hafnia", "design": {"dopant": "Li", "codopant": "B", "share": 75}, "added_cations_1e14_per_cm2": {"B": 5.44, "Li": 1.81}, "method": "Learned potentials made this structure. NEP89 quenched the two films, and PET-MAD relaxed them, and then, with every mass set to 25 u, melted the middle of the stack at 5000 K, held it at 3200 K for 4.5 ps, cooled it to 1400 K in 9 ps and then to 100 K, and relaxed it. r²SCAN at 500 eV (PAW, Γ point, dipole correction) then relaxed it for up to 12 steps, towards 0.12 eV/Å. Atoms tagged 0 stayed where the potentials put them, and those tagged 2 moved as one body. The undoped stacks' and crystalline oxides' values were calculated beforehand in the DFT code, with the same PAW files. A threshold shift is the vacuum step of a blank, which is the same stack with a layer of HfO₂, less this stack's.", "check_against_measurements": "This method missed its check: for six elements, differences between mean shifts were 0.32 V off, where 0.25 was allowed and predicting no change gives 0.44. That supports a large change's direction, and not its size. The other quantities are unchecked. No measured shift was compared for B. No measured shift was compared for Li.", "limits": "There is no silicon channel, gate metal or fixed charge, and the layer was put at the interface by hand. The potentials have no explicit long-range electrostatics. PET-MAD's energies favour large dipoles more than r²SCAN's do, so it probably exaggerates differences between layers. The slab's free faces can set its gap. The melt's height is fixed by an assumed volume for each oxide, which the added thickness mostly repeats.", "note": "This is one small glass. Its step scatters from glass to glass by 0.6 to 1.2 V, depending on the layer, so only the mean of many is a prediction. A state's shares are as the DFT code divides it among the atoms, and another division would give other shares.", "zero_of_the_shifts": "The blank only adds HfO₂ to HfO₂, which should shift nothing, yet its vacuum step lies 0.26 ± 0.05 V from that of the stack with no layer, for an unknown cause. So the zero of these shifts is unsure by about that much, and those from the blank were mostly more negative than the measured ones.", "threshold_shift_of_all_cells_V": {"mean": -0.619, "standard_error": 0.096, "cells": 128, "mean_from_the_stack_with_no_layer": -0.355}, "r2SCAN": {"vacuum_step_hafnia_less_silica_eV": -2.695, "slab_gap_eV": 2.51, "highest_filled_state_shares": {"Si": 0.05, "O": 0.92, "Hf": 0.0, "B": 0.0, "Li": 0.02}, "lowest_empty_state_shares": {"Si": 0.0, "O": 0.39, "Hf": 0.6, "B": 0.0, "Li": 0.0}, "threshold_shift_V": 1.291, "largest_force_left_eV_per_angstrom": 0.091, "dopants": {"B": {"effective_coordination_number": 3.14, "oxygen_bond_angstrom": 1.389, "share_of_its_oxygens_on_Si": 0.24, "share_of_its_oxygens_on_Hf": 0.65}, "Li": {"effective_coordination_number": 2.23, "oxygen_bond_angstrom": 1.906, "share_of_its_oxygens_on_Si": 0.4, "share_of_its_oxygens_on_Hf": 0.6}}, "Si_O_Si_bridges": 44, "oxygens_on_one_Si": 8, "O_O_bonds": 0}, "structure_from_the_learned_potentials": {"cell_angstrom": [10.5, 10.5, 28.0], "elements": "Si O Si O O Si Si O Si O O O O Si O Si O O O O Si O Si O O Si Si Si O O O O Si O O Si O O O Si O O O Si O Si O O O O O O O Si Si O O O O O O O Si Si Si O Si O O Si O O O Hf O O O Hf Hf O Hf O O O O O O O O O O Hf O O O Hf O O O Hf O O O O O Hf O O O Hf O Hf O Hf Hf O Hf O O O O O Hf Hf O Hf Hf O O O Hf O Hf Hf O O Hf O O O Hf O Hf Hf B O O Li O O O O O B O B Li B O B B O", "tags": "000011000110111111111010000111101010110101001101010011001110000000001100122111212212122122211111112122112221221221221211122211112212211221222111111111111111111111", "positions_angstrom": [[4.75, 7.036, 8.473], [2.42, 5.132, 5.728], [0.911, 1.338, 5.992], [9.968, 1.146, 5.223], [8.323, 0.316, 11.762], [7.306, 5.613, 9.145], [4.015, 5.354, 6.105], [6.361, 6.863, 8.683], [9.177, 10.267, 5.656], [10.13, 7.544, 9.498], [5.718, 0.684, 11.996], [8.077, 5.046, 7.826], [0.315, 4.956, 10.143], [4.144, 0.327, 11.917], [6.385, 4.503, 9.826], [0.716, 8.245, 12.278], [2.71, 3.796, 10.072], [10.264, 6.923, 12.008], [4.462, 1.501, 9.312], [2.011, 8.866, 9.311], [1.69, 4.756, 9.224], [4.184, 5.686, 7.714], [3.063, 8.378, 10.465], [8.884, 2.545, 7.938], [4.571, 6.675, 5.317], [6.017, 2.934, 6.08], [1.333, 4.062, 6.321], [7.062, 1.183, 11.236], [2.163, 7.796, 11.667], [6.468, 5.055, 12.536], [4.016, 9.552, 10.961], [9.097, 10.41, 7.296], [9.186, 3.532, 15.243], [2.568, 8.235, 5.336], [3.114, 1.481, 11.427], [8.727, 3.839, 6.965], [0.11, 9.517, 11.48], [6.959, 0.898, 9.617], [7.56, 3.459, 5.876], [9.913, 6.29, 10.535], [10.188, 4.301, 6.328], [7.348, 2.735, 11.516], [1.618, 2.688, 5.486], [0.97, 7.788, 8.689], [1.804, 6.335, 8.752], [9.872, 0.431, 11.307], [4.386, 8.223, 7.413], [0.154, 1.537, 12.212], [6.209, 0.022, 7.332], [9.885, 0.832, 9.739], [0.701, 8.116, 7.154], [10.209, 9.089, 5.136], [10.225, 4.783, 15.042], [3.768, 2.58, 10.394], [6.171, 10.5, 5.702], [0.667, 1.459, 7.592], [8.362, 5.986, 10.325], [4.831, 3.302, 11.348], [4.074, 7.255, 9.904], [5.818, 1.536, 5.241], [7.659, 10.104, 5.126], [1.819, 3.884, 7.842], [4.148, 8.184, 5.79], [5.887, 1.155, 8.442], [1.2, 8.951, 5.85], [4.926, 4.071, 5.688], [9.696, 1.158, 8.182], [5.078, 9.391, 5.201], [7.725, 4.21, 15.363], [6.29, 4.013, 11.399], [1.77, 10.483, 5.862], [5.759, 2.565, 7.651], [6.567, 7.754, 19.216], [4.238, 2.467, 22.449], [0.237, 9.471, 20.861], [4.071, 4.135, 18.875], [0.572, 9.958, 17.008], [5.157, 9.385, 18.816], [6.904, 7.717, 21.347], [0.541, 6.982, 15.721], [4.24, 5.966, 22.448], [3.094, 0.718, 22.871], [6.537, 4.215, 19.229], [5.536, 7.715, 22.819], [1.55, 7.446, 18.997], [0.24, 5.969, 20.861], [5.488, 9.47, 20.863], [6.993, 0.242, 15.695], [0.285, 4.217, 22.816], [8.014, 2.467, 21.058], [8.016, 5.967, 21.056], [2.603, 4.138, 17.39], [6.547, 0.705, 19.055], [8.418, 9.61, 17.678], [1.307, 2.424, 17.265], [5.019, 5.945, 18.817], [2.814, 8.515, 17.171], [9.262, 1.064, 18.872], [8.344, 4.217, 22.869], [10.43, 6.0, 18.767], [5.485, 2.468, 20.862], [3.096, 7.718, 22.87], [6.453, 2.607, 17.217], [8.888, 6.039, 17.262], [0.234, 2.466, 20.858], [9.489, 2.466, 22.446], [3.093, 4.218, 22.874], [1.293, 0.659, 19.216], [5.535, 4.216, 22.818], [9.492, 9.466, 22.449], [5.83, 9.143, 16.983], [9.489, 5.966, 22.446], [0.288, 0.718, 22.818], [7.658, 4.405, 17.506], [1.652, 4.217, 21.345], [2.766, 9.468, 21.059], [2.412, 0.751, 17.497], [5.488, 5.967, 20.861], [9.427, 7.77, 18.947], [6.315, 5.977, 17.286], [1.383, 4.219, 19.244], [8.346, 0.719, 22.873], [4.24, 9.467, 22.448], [6.902, 0.717, 21.348], [3.79, 2.318, 17.172], [10.147, 9.69, 18.793], [7.741, 7.664, 17.507], [2.736, 4.058, 15.347], [2.763, 2.468, 21.06], [2.767, 5.966, 21.059], [5.14, 2.393, 18.751], [5.536, 0.719, 22.82], [1.652, 0.716, 21.344], [1.428, 8.729, 15.691], [9.121, 2.726, 16.762], [8.014, 9.468, 21.065], [1.654, 7.717, 21.345], [3.978, 0.51, 18.807], [8.345, 7.714, 22.873], [0.287, 7.718, 22.817], [6.902, 4.217, 21.345], [9.23, 4.237, 18.94], [7.803, 1.028, 17.379], [10.481, 2.671, 18.76], [3.257, 0.661, 14.418], [3.672, 10.364, 13.418], [7.457, 8.316, 15.57], [7.125, 5.498, 14.05], [3.969, 7.773, 19.114], [0.979, 8.753, 13.775], [3.549, 2.022, 14.442], [0.793, 5.148, 17.088], [1.377, 2.731, 13.851], [2.809, 7.483, 18.196], [3.237, 6.145, 17.666], [0.323, 5.662, 15.889], [5.122, 2.376, 15.641], [2.517, 2.995, 14.549], [2.603, 0.101, 15.489], [0.195, 2.245, 13.367], [6.755, 9.414, 15.933], [9.528, 2.464, 14.086]]}, "structure_after_r2SCAN": {"cell_angstrom": [10.5, 10.5, 28.0], "elements": "Si O Si O O Si Si O Si O O O O Si O Si O O O O Si O Si O O Si Si Si O O O O Si O O Si O O O Si O O O Si O Si O O O O O O O Si Si O O O O O O O Si Si Si O Si O O Si O O O Hf O O O Hf Hf O Hf O O O O O O O O O O Hf O O O Hf O O O Hf O O O O O Hf O O O Hf O Hf O Hf Hf O Hf O O O O O Hf Hf O Hf Hf O O O Hf O Hf Hf O O Hf O O O Hf O Hf Hf B O O Li O O O O O B O B Li B O B B O", "tags": "000011000110111111111010000111101010110101001101010011001110000000001100122111212212122122211111112122112221221221221211122211112212211221222111111111111111111111", "positions_angstrom": [[4.75, 7.036, 8.473], [2.42, 5.132, 5.728], [0.911, 1.338, 5.992], [9.968, 1.146, 5.223], [8.235, 0.2, 11.746], [7.281, 5.59, 9.138], [4.015, 5.354, 6.105], [6.361, 6.863, 8.683], [9.177, 10.267, 5.656], [10.121, 7.501, 9.476], [5.66, 0.649, 12.056], [8.077, 5.046, 7.826], [0.272, 4.888, 10.073], [4.095, 0.272, 11.937], [6.377, 4.463, 9.823], [0.665, 8.134, 12.246], [2.703, 3.778, 10.082], [10.278, 6.792, 11.962], [4.453, 1.508, 9.322], [1.987, 8.87, 9.33], [1.69, 4.737, 9.221], [4.184, 5.686, 7.714], [3.05, 8.365, 10.463], [8.884, 2.545, 7.938], [4.571, 6.675, 5.317], [6.017, 2.934, 6.08], [1.333, 4.062, 6.321], [6.997, 1.125, 11.258], [2.16, 7.805, 11.689], [6.505, 5.025, 12.526], [4.006, 9.551, 10.913], [9.097, 10.41, 7.296], [8.691, 3.169, 15.158], [2.568, 8.235, 5.336], [3.1, 1.464, 11.468], [8.727, 3.839, 6.965], [0.028, 9.414, 11.5], [6.919, 0.871, 9.639], [7.56, 3.459, 5.876], [9.891, 6.222, 10.478], [10.188, 4.301, 6.328], [7.316, 2.672, 11.537], [1.618, 2.688, 5.486], [0.97, 7.788, 8.689], [1.808, 6.333, 8.792], [9.775, 0.313, 11.277], [4.386, 8.223, 7.413], [0.036, 1.41, 12.214], [6.209, 0.022, 7.332], [9.85, 0.772, 9.734], [0.701, 8.116, 7.154], [10.209, 9.089, 5.136], [9.669, 4.484, 14.977], [3.76, 2.561, 10.418], [6.171, 10.5, 5.702], [0.667, 1.459, 7.592], [8.333, 5.96, 10.314], [4.817, 3.287, 11.379], [4.064, 7.245, 9.904], [5.818, 1.536, 5.241], [7.659, 10.104, 5.126], [1.819, 3.884, 7.842], [4.148, 8.184, 5.79], [5.887, 1.155, 8.442], [1.2, 8.951, 5.85], [4.926, 4.071, 5.688], [9.696, 1.158, 8.182], [5.078, 9.391, 5.201], [7.214, 3.807, 15.299], [6.29, 3.978, 11.401], [1.77, 10.483, 5.862], [5.759, 2.565, 7.651], [6.017, 7.309, 19.138], [3.677, 2.004, 22.368], [-0.324, 9.008, 20.779], [3.554, 3.705, 18.838], [0.207, 9.46, 16.893], [4.504, 8.885, 18.701], [6.343, 7.254, 21.265], [0.239, 6.586, 15.64], [3.679, 5.503, 22.366], [2.534, 0.255, 22.789], [6.015, 3.749, 19.154], [4.976, 7.253, 22.737], [1.015, 7.068, 18.928], [-0.321, 5.506, 20.779], [4.927, 9.007, 20.781], [6.51, -0.281, 15.608], [-0.276, 3.754, 22.734], [7.453, 2.004, 20.976], [7.455, 5.504, 20.974], [2.109, 3.737, 17.373], [6.029, 0.226, 18.938], [8.006, 9.135, 17.517], [0.832, 1.999, 17.192], [4.52, 5.491, 18.755], [2.56, 8.264, 17.367], [8.766, 0.582, 18.742], [7.783, 3.754, 22.787], [9.893, 5.536, 18.683], [4.924, 2.005, 20.78], [2.535, 7.255, 22.788], [5.964, 2.164, 17.126], [8.383, 5.605, 17.19], [-0.326, 2.003, 20.776], [8.928, 2.003, 22.364], [2.532, 3.755, 22.792], [0.773, 0.213, 19.128], [4.974, 3.753, 22.737], [8.931, 9.003, 22.367], [5.369, 8.638, 16.932], [8.928, 5.503, 22.364], [-0.273, 0.255, 22.736], [7.158, 3.954, 17.426], [1.092, 3.754, 21.263], [2.205, 9.005, 20.977], [1.967, 0.336, 17.438], [4.927, 5.504, 20.78], [8.909, 7.314, 18.892], [5.808, 5.509, 17.222], [0.839, 3.776, 19.172], [7.785, 0.256, 22.792], [3.679, 9.005, 22.366], [6.342, 0.254, 21.266], [3.3, 1.917, 17.138], [9.693, 9.207, 18.662], [7.219, 7.224, 17.452], [2.491, 3.77, 15.385], [2.202, 2.005, 20.978], [2.206, 5.503, 20.977], [4.656, 1.944, 18.673], [4.975, 0.256, 22.738], [1.091, 0.254, 21.262], [1.218, 8.282, 15.672], [8.636, 2.309, 16.665], [7.454, 9.005, 20.983], [1.094, 7.254, 21.263], [3.474, 0.112, 18.798], [7.785, 7.252, 22.791], [-0.274, 7.256, 22.735], [6.341, 3.754, 21.263], [8.715, 3.774, 18.861], [7.284, 0.544, 17.268], [9.964, 2.198, 18.654], [2.997, 0.334, 14.404], [3.563, 10.172, 13.386], [6.926, 7.771, 15.474], [6.863, 5.493, 14.141], [3.438, 7.243, 19.274], [0.822, 8.518, 13.799], [3.128, 1.716, 14.455], [0.298, 4.73, 17.006], [0.941, 2.573, 14.047], [2.344, 7.081, 18.283], [2.729, 5.784, 17.637], [-0.124, 5.289, 15.805], [4.618, 2.349, 15.582], [2.162, 2.72, 14.593], [2.396, -0.326, 15.463], [-0.126, 2.026, 13.393], [6.255, 8.896, 15.834], [9.136, 2.131, 14.011]]}, "run_times": ["melt and quench of 2 cells with the learned potential PET-MAD, 64 runs (162 atoms): 2,270 to 5,914 s each on 4 vCPUs (AMD EPYC, Intel Xeon).", "r²SCAN relaxation, 128 runs (162 atoms): 100 to 643 s each on 16 vCPUs (AMD EPYC, Intel Xeon).", "HSE06 single point, 4 runs (162 atoms): 391 to 588 s each on 16 vCPUs (AMD EPYC)."]}